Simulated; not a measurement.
{"formula": "MgZnSe2", "space_group": "R3m", "property": "point defect", "of": {"defect": "Al on Mg's site"}, "method": {"name": "HSE06 supercell at one k-point, with the atoms held where r²SCAN+rVV10 left them after a search in PBEsol, and corrected for its size", "program": "VASP 6.6.1, with our DFT code for the band gap and the permittivities, and pydefect 0.10.1 for the correction"}, "notes": ["Charges from +1 to −1 were calculated, in a supercell of 48 atoms whose images lie 10.8 Å apart. There, at one mean-value k-point, away from Γ, VASP relaxed twelve defect structures with PBEsol, and then, with r²SCAN+rVV10, the best at each charge that the defect held. A relaxation stops, often at its first step in the second functional, once it is predicted to gain under 4 meV more in the first or 8 meV in the second, and that gain is counted. One that runs out of steps may have up to 50 meV left. The size correction (after Kumagai and Oba) uses a static permittivity of 7.7 to 8.2 by axis.", "Only the nearest neighbours are listed, so longer bonds may be left out.", "The remaining notes are on the crystal's structure and ground state.", "The gap in r²SCAN+rVV10 is typically 20 to 30% too narrow, by our tests."], "caution": "Some of these results are doubtful; see the notes after them.", "values": {"host_band_gap_eV": 2.77, "stable_charges": [1, 0], "transition_levels": [{"charges": "+1/0", "above_valence_band_eV": 2.73, "below_conduction_band_eV": 0.04, "kind": "shallow donor"}]}, "structure": {"cell": {"a": 4.084, "c": 20.106}, "sites": [["Mg", "3a", 0, 0, 0], ["Zn", "3a", 0, 0, 0.5001], ["Se", "3a", 0, 0, 0.1279], ["Se", "3a", 0, 0, 0.6216]], "relaxed_in": "r²SCAN+rVV10", "starting_structure": "a calculated one from the Alexandria database"}, "ground_state": {"method": "r²SCAN+rVV10", "program": "our DFT code", "energy_above_hull_meV_per_atom": 32, "magnetic_order": "none"}, "notes_on_the_results": {"notes": ["VASP then ran HSE06 on two of the defect's structures and on the perfect cell, with the atoms held. Those are the states that were stable in r²SCAN or might become so, and the hybrid hasn't tested any other charge. The valence-band top is the perfect cell's highest level, moved by r²SCAN's step from its k-point to the true top, and the gap of 2.8 eV is HSE06's by our DFT code.", "As the Fermi level rises through the gap, the defect's charge goes from +1 to 0. (+1/0) is shallow: no deeper state of its electron was found, and a hydrogen-like model with a calculated band mass of 0.17 free-electron masses binds it by roughly 0.035 eV. No negative state was found to be stable in the gap.", "Counting from the valence-band top, the study from r²SCAN+rVV10's energies, in the same gap, has (+1/0) shallow, about 0.035 eV from the conduction-band bottom by a hydrogen-like model.", "At a charge of +1, it has 4 Se at 2.40 to 2.44 Å, where Mg had 4 Se at 2.53 to 2.57 Å.", "In HSE06 some of the charge is in a band at a charge of 0, so that state is left out.", "These further numbers aren't settled. A state at a charge of 0 isn't counted, since some of the charge is in a band. If it is counted, then by HSE06's own states, at +1 and 0, (+1/0) lies 0.57 eV inside the conduction band. The energy of so spread an electron depends on the cell. At its one k-point, the perfect crystal's lowest empty level lies 0.98 eV above the conduction-band bottom, and the electron gains up to 0.11 eV by exchange with itself.", "A shallow level's depth isn't the hybrid's own, since the model takes its mass and permittivity from the study in r²SCAN. HSE06 often makes so wide a gap too narrow, by a few tenths of an eV or, in the widest, by over 2 eV, so levels may lie further from one edge or both than is given, and one just inside the true gap may be missed.", "The remaining notes are on the crystal's structure and ground state.", "Another structure of this formula, one from Alexandria in space group Pna2_1, lies 8 meV per atom below the crystal."], "on_the_method": {"known_error": "Twenty donors' levels were 0.13 eV from measured ones on average, but the eight deeper than 0.1 eV were 0.3 off and the worst 1.2."}}, "run_times": {"this_property": ["Our DFT code, r²SCAN single point, 2 runs (4 atoms): 5 s (108 k-points) and 8 s (500 k-points) on 4 vCPUs (AMD EPYC).", "Our DFT code, r²SCAN single point with band energies, 2 runs (4 atoms, 108 k-points): 4 s (bands at 3 k-points) and 6 s (bands at 68 k-points) on 4 vCPUs (AMD EPYC).", "Our DFT code, HSE06 single point (4 atoms, 108 k-points): 12 s on 16 vCPUs (AMD EPYC).", "Our DFT code, r²SCAN single point with band energies (4 atoms, 196 k-points, bands at 4 k-points): 4 s on 4 vCPUs (AMD EPYC).", "Our DFT code, r²SCAN DFPT Γ-point phonons, permittivity and Born charges with their ground state (4 atoms, 196 k-points, further k-points of its own for the field's response): 30 s on 4 vCPUs (AMD EPYC).", "pydefect, finite-size charge corrections, 12 runs: 2 to 3 s each on 4 vCPUs (AMD EPYC), summing to 28 s.", "Its runs, timed or not, include those on the perfect crystal, and the semilocal search for the defect's structures."]}}